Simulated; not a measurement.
{"formula": "RuS2", "space_group": "Pa-3", "property": "point defect", "of": {"defect": "As on S's site"}, "method": {"name": "DD-RSH-CAM supercell at one k-point, with the atoms held where r²SCAN left them after a search in PBEsol, and corrected for its size", "program": "VASP 6.6.1, with our DFT code for the band gap and the permittivities, and pydefect 0.10.1 for the correction", "known_error": "Four deep acceptors' levels were 0.4 to 1.2 eV deeper than measured."}, "notes": ["Charges from +1 to −1 were calculated, in a supercell of 48 atoms whose images lie 9.8 Å apart. There, at one mean-value k-point, away from Γ, VASP relaxed six defect structures with PBEsol, and then, with r²SCAN, the best at each charge that the defect held. A relaxation stops, often at its first step in the second functional, once it is predicted to gain under 4 meV more in the first or 8 meV in the second, and that gain is counted. One that runs out of steps may have up to 50 meV left. The size correction (after Kumagai and Oba) uses a static permittivity of 17.5.", "Only the nearest neighbours are listed, so longer bonds may be left out."], "caution": "Some of these results are doubtful; see the notes after them.", "values": {"host_band_gap_eV": 1.65, "stable_charges": [0, -1], "transition_levels": [{"charges": "0/-1", "above_valence_band_eV": null, "below_conduction_band_eV": null}]}, "structure": {"cell": {"a": 5.632}, "sites": [["Ru", "4a", 0, 0, 0], ["S", "8c", 0.3879, 0.3879, 0.3879]], "relaxed_in": "r²SCAN", "starting_structure": "a measured one from the Crystallography Open Database"}, "ground_state": {"method": "r²SCAN", "program": "our DFT code", "energy_above_hull_meV_per_atom": 0, "magnetic_order": "none"}, "notes_on_the_results": {"notes": ["VASP then ran DD-RSH-CAM on two of the defect's structures and on the perfect cell, with the atoms held. Those are the states that were stable in r²SCAN or might become so, and the hybrid hasn't tested any other charge. The valence-band top is the perfect cell's highest level, moved by r²SCAN's step from its k-point to the true top, and the gap of 1.6 eV is DD-RSH-CAM's by our DFT code. DD-RSH-CAM's share of exact exchange falls from 100% at short range to 7% at long range, which is the inverse of the crystal's electronic permittivity, and is half way between at 0.3 Å. Where a band edge is made of d levels whose shell isn't full, DD-RSH-CAM's gap can be far too wide: by 1 to 3 eV in the monoxides from MnO to NiO (Liu et al., 2020, J. Phys.: Condens. Matter 32, 015502). In our tests it is 0.7 eV too wide in TiO₂, whose shell is empty, and in LiCoO₂, whose cobalt has no moment, it is 6.5 eV where HSE06 gives 4.2.", "A carrier is widely spread in the hybrid. In so small a cell its exchange with itself and the size correction then make its level too deep, so that isn't settled. In our tests such acceptors came out 0.15 to 0.35 eV deeper than measured.", "As the Fermi level rises through the gap, the defect's charge goes from 0 to −1. (0/−1) isn't settled, and came out 0.61 eV above the valence-band top and 1.03 eV below the conduction-band bottom. No positive state was found to be stable in the gap.", "Counting from the valence-band top, the study from r²SCAN's energies, in HSE06's gap of 1.7 eV, has (0/−1) shallow, about 0.056 eV from the valence-band top by a hydrogen-like model.", "At a charge of −1, it has 1 S at 2.26 Å and 3 Ru at 2.40 Å, where S had 1 S at 2.19 Å and 3 Ru at 2.36 Å. At a charge of 0, with one unpaired electron and 62% of the atoms' spin on three Ru and one As, it has 1 S at 2.26 Å and 3 Ru at 2.39 to 2.43 Å, where S had 1 S at 2.19 Å and 3 Ru at 2.36 Å.", "At a charge of 0, DD-RSH-CAM leaves a force of 0.7 eV/Å, net of any in the perfect cell, on an atom, so that state might gain up to some tenths of an eV by relaxing. At a charge of 0 a carrier has a wide orbital, which in so small a cell gains up to 0.15 eV too much by exchange with itself, so it may be bound that much less.", "The remaining notes are on the crystal's structure and ground state.", "An estimate puts this formula's other structure higher. It rests on a stored DFT result in ABINIT's r²SCAN, shifted by a fit to the scale of our DFT code's r²SCAN. Only the shift depends on a structure that a learned potential relaxed.", "At its size, the gap in r²SCAN is typically 20 to 40% too narrow, by our tests, and can be under half the real one."]}, "run_times": {"this_property": ["Our DFT code, r²SCAN DFPT permittivity and Born charges with their ground state (12 atoms, 128 k-points, further k-points of its own for the field's response): 13 s on 16 vCPUs (AMD EPYC).", "Our DFT code, RPA@r²SCAN dielectric matrix at one q-point with its ground state (12 atoms, 4 k-points, 745 empty bands, 150 eV screening cutoff): 8 s on 16 vCPUs (AMD EPYC).", "Our DFT code, DD-RSH-CAM single point (12 atoms, 5×5×5 k-mesh): 35 s on 16 vCPUs (AMD EPYC).", "Our DFT code, DD-RSH-CAM's screened stand-in single point with band energies (12 atoms, 5×5×5 k-mesh, bands at 3 k-points): 57 s on 16 vCPUs (AMD EPYC).", "Our DFT code, r²SCAN single point (12 atoms, 54 k-points): 6 s on 4 vCPUs (AMD EPYC).", "Our DFT code, HSE06 single point with band energies (12 atoms, 5×5×5 k-mesh, bands at 3 k-points): 54 s on 16 vCPUs (AMD EPYC).", "Our DFT code, r²SCAN single point with band energies (12 atoms, 5×5×5 k-mesh, bands at 4 k-points): 6 s on 4 vCPUs (AMD EPYC).", "Our DFT code, r²SCAN DFPT Γ-point phonons, permittivity and Born charges with their ground state (12 atoms, 128 k-points, further k-points of its own for the field's response): 30 s on 16 vCPUs (AMD EPYC).", "pydefect, finite-size charge corrections, 7 runs: 2 to 3 s each on 4 vCPUs, summing to 17 s.", "Its runs, timed or not, include those on the perfect crystal, and the semilocal search for the defect's structures."]}}